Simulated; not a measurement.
{"series": "Ar through sheets with one chalcogen vacancy in the upper face", "what_changes": "the sheet", "about": "These values are gathered from the members' own records, and the series may have further members that aren't given here. A pair of members is compared in the methods that have both. The methods disagree on it if two put it in opposite orders, each by more than any stated margin, and it's otherwise too close to tell if one is within that margin. Signs are counted likewise. A percentage is null where the mean size is within the margin. Agreement between methods doesn't show that they're right.", "quantities": [{"quantity": "the highest saddle on the lowest way through that was found, over the free gas and the empty sheet (negative where it's no barrier to a molecule that comes from the gas), in eV", "methods_and_checks": ["Plane-wave PAW DFT in VASP 6.6.1, on a neutral, free-standing sheet. r²SCAN+rVV10 (in TaS₂ and NbS₂, rev-vdW-DF2) relaxed the minima and paths, which the learned potential PET-MAD-S 1.6 proposed, and the other functionals are single points at its structures. Energies are static, with no zero-point terms. This kind missed four of its five marks against measurements, in r²SCAN+rVV10, one of them only for want of two rates. The barriers out of bilayer silica's cage for Ar, Kr and Xe are 1% under, 11% over and 22% over those that we infer from release temperatures on Ru (Zhong et al., Adv. Funct. Mater. 29, 1806583), so their rise from Ar to Xe is 57% too steep. Ten wells on graphene are 19% deeper in all than values scaled from graphite's, and neon's twice as deep. Three wells' heights are within 4%. Of twelve measured limits on rates through perfect sheets, ten are met, and for two we have no rate. We found no measured barrier for a known vacancy, boundary or hole, so those are unchecked. The search can miss a lower path or minimum. Eight random cases were searched again, harder and from another seed: seven gave the same within 2 meV, and one a top 16% higher. In cells 1.8 times as large, three cases on graphene and h-BN had tops and wells within 7%. The other functionals are at the main one's lattice constant, so part of their spread is strain. In graphene and h-BN, RPBE gains about 0.8 eV for each Å by which the sheet's bonds lengthen in all, which can be most of a low barrier, and rev-vdW-DF2 a third of that. On the chalcogenides that turns the relaxations' noise into up to 0.01 eV, or all of helium's well. "], "members": [{"member": "monolayer 1H-MoSe₂", "r²SCAN+rVV10": 8.04, "HSE06+D3(BJ)": 7.53, "rev-vdW-DF2": 7.88, "RPBE+D3(0)": 8.48}, {"member": "monolayer 1H-MoS₂", "note": "There is no barrier to give, as the learned potential found no way on which the gas came through whole and left the sheet's atoms in their places. DFT didn't test that."}, {"member": "monolayer 1H-WSe₂", "note": "At the path's start one of the sheet's atoms has gone over to its other face, so the well there is of another form of the opening, and isn't given. The path's images include that atom's move, which the gas needn't cause. In the well that counts as within the opening the gas lies outside the sheet, one of whose atoms is 2.1 Å from its place, so its energy includes that change. The well within the opening lies at 2.57 eV from the free guest in r²SCAN+rVV10's final single points on the coarser mesh, but at 2.40 on the quicker settings, so either the softer datasets matter that much, or one of those runs is in another state.", "r²SCAN+rVV10": 8.95, "HSE06+D3(BJ)": 8.78, "rev-vdW-DF2": 8.66, "RPBE+D3(0)": 9.28}, {"member": "monolayer 1H-WS₂", "note": "There is no barrier to give, as the learned potential found no way on which the gas came through whole and left the sheet's atoms in their places. DFT didn't test that."}], "agreement": {"margin": 0.05, "all methods": {"on_each_member's_sign": {"agree": 2, "disagree": 0}, "on_each_pair's_order": {"agree": 1, "disagree": 0}}, "HSE06+D3(BJ) against r²SCAN+rVV10": {"on_each_member's_sign": {"agree": 2, "disagree": 0}, "on_each_pair's_order": {"agree": 1, "disagree": 0}, "mean_difference": -0.34, "mean_absolute_difference_as_percent_of_the_mean_size": 4.0, "mean_absolute_difference_in_changes_between_members_as_percent_of_their_mean_size": 37.4}, "rev-vdW-DF2 against r²SCAN+rVV10": {"on_each_member's_sign": {"agree": 2, "disagree": 0}, "on_each_pair's_order": {"agree": 1, "disagree": 0}, "mean_difference": -0.225, "mean_absolute_difference_as_percent_of_the_mean_size": 2.6, "mean_absolute_difference_in_changes_between_members_as_percent_of_their_mean_size": 14.3}, "RPBE+D3(0) against r²SCAN+rVV10": {"on_each_member's_sign": {"agree": 2, "disagree": 0}, "on_each_pair's_order": {"agree": 1, "disagree": 0}, "mean_difference": 0.385, "mean_absolute_difference_as_percent_of_the_mean_size": 4.5, "mean_absolute_difference_in_changes_between_members_as_percent_of_their_mean_size": 12.1}}}, {"quantity": "the lowest unbonded minimum that was found at the opening before any hump of the way through, from above, over the free gas and the empty sheet (negative where it binds), in eV", "methods_and_checks": ["Plane-wave PAW DFT in VASP 6.6.1, on a neutral, free-standing sheet. r²SCAN+rVV10 (in TaS₂ and NbS₂, rev-vdW-DF2) relaxed the minima and paths, which the learned potential PET-MAD-S 1.6 proposed, and the other functionals are single points at its structures. Energies are static, with no zero-point terms. This kind missed four of its five marks against measurements, in r²SCAN+rVV10, one of them only for want of two rates. The barriers out of bilayer silica's cage for Ar, Kr and Xe are 1% under, 11% over and 22% over those that we infer from release temperatures on Ru (Zhong et al., Adv. Funct. Mater. 29, 1806583), so their rise from Ar to Xe is 57% too steep. Ten wells on graphene are 19% deeper in all than values scaled from graphite's, and neon's twice as deep. Three wells' heights are within 4%. Of twelve measured limits on rates through perfect sheets, ten are met, and for two we have no rate. We found no measured barrier for a known vacancy, boundary or hole, so those are unchecked. The search can miss a lower path or minimum. Eight random cases were searched again, harder and from another seed: seven gave the same within 2 meV, and one a top 16% higher. In cells 1.8 times as large, three cases on graphene and h-BN had tops and wells within 7%. The other functionals are at the main one's lattice constant, so part of their spread is strain. In graphene and h-BN, RPBE gains about 0.8 eV for each Å by which the sheet's bonds lengthen in all, which can be most of a low barrier, and rev-vdW-DF2 a third of that. On the chalcogenides that turns the relaxations' noise into up to 0.01 eV, or all of helium's well. "], "members": [{"member": "monolayer 1H-MoSe₂", "r²SCAN+rVV10": -0.152, "HSE06+D3(BJ)": -0.197, "rev-vdW-DF2": -0.135, "RPBE+D3(0)": -0.142}, {"member": "monolayer 1H-MoS₂", "r²SCAN+rVV10": -0.151, "HSE06+D3(BJ)": -0.192, "rev-vdW-DF2": -0.135, "RPBE+D3(0)": -0.136}, {"member": "monolayer 1H-WSe₂", "note": "At the path's start one of the sheet's atoms has gone over to its other face, so the well there is of another form of the opening, and isn't given. The path's images include that atom's move, which the gas needn't cause."}, {"member": "monolayer 1H-WS₂", "r²SCAN+rVV10": -0.154, "HSE06+D3(BJ)": -0.189, "rev-vdW-DF2": -0.146, "RPBE+D3(0)": -0.159}], "agreement": {"margin": 0.02, "all methods": {"on_each_member's_sign": {"agree": 3, "disagree": 0}, "on_each_pair's_order": {"agree": 0, "disagree": 0, "too_close_to_tell": 3}}, "HSE06+D3(BJ) against r²SCAN+rVV10": {"on_each_member's_sign": {"agree": 3, "disagree": 0}, "on_each_pair's_order": {"agree": 0, "disagree": 0, "too_close_to_tell": 3}, "mean_difference": -0.0403, "mean_absolute_difference_as_percent_of_the_mean_size": 26.5, "mean_absolute_difference_in_changes_between_members_as_percent_of_their_mean_size": null}, "rev-vdW-DF2 against r²SCAN+rVV10": {"on_each_member's_sign": {"agree": 3, "disagree": 0}, "on_each_pair's_order": {"agree": 0, "disagree": 0, "too_close_to_tell": 3}, "mean_difference": 0.0137, "mean_absolute_difference_as_percent_of_the_mean_size": 9.0, "mean_absolute_difference_in_changes_between_members_as_percent_of_their_mean_size": null}, "RPBE+D3(0) against r²SCAN+rVV10": {"on_each_member's_sign": {"agree": 3, "disagree": 0}, "on_each_pair's_order": {"agree": 0, "disagree": 0, "too_close_to_tell": 3}, "mean_difference": 0.00667, "mean_absolute_difference_as_percent_of_the_mean_size": 6.6, "mean_absolute_difference_in_changes_between_members_as_percent_of_their_mean_size": null}}}]}